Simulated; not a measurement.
{"formula": "PbCuAsS3", "space_group": "Pmn2_1", "property": "a calculation that gave no result", "of": "the electronic and static permittivities, Born charges and optical vibrations at Γ", "method": {"name": "the dielectric response, starting from the crystal as relaxed in HSE06+D3", "program": "our DFT code", "in_general": "Perturbation theory gives the electronic permittivity and Born charges, without dispersion corrections. Where it can't take the ground state's functional, the crystal is relaxed in another. Harmonic vibrations give the ions' part. Against measurements, r²SCAN's electronic permittivity was typically 5% off (HSE06's 2%), at worst 31% high or 66% low, and the top frequency 3%. Across 120 crystals, r²SCAN's static permittivity was typically 4% off below 20, and 21% above. Our DFT code gives the electrons' response and force constants. A repeat uses VASP. Our own scripts take slopes where VASP gives only forces or Berry phases, impose symmetry and sum rules, find the modes, and apply Gonze and Lee's formulas."}, "notes": ["Its times may leave out other runs that it had begun."], "structure": {"cell": {"a": 7.582, "b": 7.939, "c": 8.538}, "sites": [["Pb", "2a", 0, 0.0605, 0], ["Pb", "2a", 0, 0.4214, 0.306], ["Cu", "4b", 0.2436, 0.2238, 0.7391], ["As", "2a", 0, 0.0049, 0.4683], ["As", "2a", 0, 0.5616, 0.8824], ["S", "2a", 0, 0.2531, 0.5923], ["S", "2a", 0, 0.7235, 0.1013], ["S", "4b", 0.224, 0.0636, 0.3017], ["S", "4b", 0.2291, 0.396, 0.9576]], "relaxed_in": "HSE06+D3", "starting_structure": "a measured one from the Crystallography Open Database"}, "notes_on_the_results": {"notes": ["It was stopped before it finished."]}, "run_times": {"this_calculation": ["Our DFT code, HSE06+D3 DFPT Γ-point phonons with their ground state (24 atoms, 8 k-points): 96 min on 16 vCPUs (Intel Xeon).", "Our DFT code, r²SCAN DFPT Γ-point phonons with their ground state, 2 runs (24 atoms): 7.2 min (8 k-points) and 40 min (48 k-points) on 16 vCPUs (AMD EPYC).", "Our DFT code, HSE06 single point (24 atoms, 3×3×3 k-mesh): 3.8 min on 16 vCPUs (AMD EPYC).", "Our DFT code, HSE06 DFPT permittivity and Born charges with their ground state, unfinished (24 atoms, 3×3×3 k-mesh): 5.0 h on 16 vCPUs (Intel Xeon).", "Together these used 119 vCPU-hours."]}}